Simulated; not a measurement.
{"formula": "CaNiP2O7", "space_group": "P-1", "property": "band gap", "method": {"name": "HSE06, without phonons or spin–orbit coupling", "program": "dft", "known_error": "In our tests on 44 magnetic insulators of 3d metals, HSE06 missed the measured gap, mostly an edge of absorption, by 0.7 eV on average, and was usually too wide."}, "notes": ["Whether the gap is direct is judged in the zone of the magnetic cell, which is twice as large as the crystal's primitive cell and folds its bands.", "Excitations within a partly filled d shell can absorb light far below this gap.", "The remaining notes are on the crystal's structure and ground state.", "r²SCAN+U can choose the wrong magnetic order, or give one to a crystal that really has none."], "structure": {"cell": {"a": 6.399, "b": 6.511, "c": 6.576, "alpha": 66.28, "beta": 87.59, "gamma": 82.68}, "sites": [["Ca", "2i", 0.1356, 0.234, 0.3148], ["Ni", "2i", 0.3533, 0.4004, 0.7215], ["P", "2i", 0.1412, 0.7315, 0.2483], ["P", "2i", 0.3738, 0.8605, 0.8285], ["O", "2i", 0.0303, 0.3925, 0.7902], ["O", "2i", 0.0643, 0.8832, 0.3635], ["O", "2i", 0.2227, 0.8952, 0.0176], ["O", "2i", 0.2715, 0.7057, 0.7534], ["O", "2i", 0.3277, 0.5511, 0.3658], ["O", "2i", 0.3778, 0.1012, 0.6561], ["O", "2i", 0.4113, 0.2462, 0.0608]], "relaxed_in": "r²SCAN+U (U = 2.4 eV on Ni)", "starting_structure": "a measured one from the Crystallography Open Database"}, "values": {"band_gap_eV": 5.7, "gap_type": "direct", "least_direct_gap_eV": 5.7, "sizes_of_the_largest_moments_within_atomic_spheres_μB": {"Ni": 1.76}}, "ground_state": {"method": "r²SCAN+U", "program": "dft", "energy_above_hull_meV_per_atom": 5, "band_gap_eV": 4.37, "magnetic_order": "antiferromagnetic"}, "run_times": {"this_property": ["HSE06 single point with band energies (44 atoms, 12 k-points, bands at 3 k-points, spin-polarised): 14 min on 16 vCPUs (AMD EPYC)."]}}